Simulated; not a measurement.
{"formula": "HfFeAl", "space_group": "Imma", "property": "electric field gradients and quadrupole couplings", "method": {"name": "r²SCAN", "program": "dft", "known_error": "In our tests on 74 crystals, none a known magnet or with a U, 83 quadrupole couplings lay typically 10% from the measured ones, but small ones can be far off, and in four salts with nearly degenerate d orbitals Fe's Mössbauer splittings were mostly 1.6 to 3 times too large."}, "notes": ["The gradients are for atoms at rest. Vzz is the tensor's principal value of largest size. A coupling is the size of eQVzz/h, for the isotope's tabulated quadrupole moment Q (Stone, IAEA, INDC(NDS)-0833, 2021).", "Spin–orbit coupling is left out, which can move the gradients at and beside Hf. In our tests it moved some heavy elements' by next to nothing, and Bi's in Bi₂Se₃ by over half.", "The gradients are those of the magnetic state, whose order, uneven filling of the orbitals or slight distortion can give a site a gradient or an asymmetry that the structure's symmetry forbids. Where it makes a site's atoms differ, the largest is given. An NQR line leaves out the hyperfine field of that order, which would split it.", "The remaining notes are on the crystal's structure and ground state.", "r²SCAN puts the magnetic metals Cr, Fe and Co too low in energy beside many of their compounds, so one that has been made can seem unstable, most of all where that element is among its competing phases.", "r²SCAN can give a metal moments that are too large, or that the real one lacks, and can choose the wrong order."], "caution": "Some of these results are doubtful; see the notes after them.", "values": {"sites": {"Hf": {"Vzz_1e21_V_per_m2": 4.15, "asymmetry": 0.61, "isotope": "177Hf", "quadrupole_coupling_size_MHz": 338, "highest_NQR_line_MHz": 69.6}, "Fe": {"Vzz_1e21_V_per_m2": -2.6, "asymmetry": 0.17}, "Al": {"Vzz_1e21_V_per_m2": 1.3, "asymmetry": 0.8, "Vzz_axis": "at 80° to its shortest bond (to Fe)", "isotope": "27Al", "quadrupole_coupling_size_MHz": 4.62, "highest_NQR_line_MHz": 1.26}}}, "structure": {"cell": {"a": 5.082, "b": 5.172, "c": 7.144}, "sites": [["Hf", "4e", 0, 0.25, 0.6196], ["Fe", "4c", 0.25, 0.25, 0.25], ["Al", "4a", 0, 0, 0]], "relaxed_in": "r²SCAN", "starting_structure": "a calculated one from the Alexandria database"}, "ground_state": {"method": "r²SCAN", "program": "dft", "energy_above_hull_meV_per_atom": 9, "magnetic_order": "ferromagnetic"}, "notes_on_the_results": {"notes": ["By Löwdin's projections, Al's p orbital along the axis of Vzz holds 0.79 electrons, and the two across it 0.94 each on average. These counts move charge from anions to cations, so they compare only between sites with like neighbours, and to about 0.03 electron. In our tests an imbalance of under 0.2 electron followed the gradient poorly.", "At Hf and Fe, a coarser mesh of k-points may change the gradient by up to a quarter, or by 0.04 × 10²¹ V/m² where it is small.", "Where the asymmetry is near 1, Vzz's sign and axis say little."]}, "run_times": {"this_property": ["r²SCAN single point with electric field gradients, 2 runs (6 atoms, spin-polarised): 29 s (1,944 k-points) and 62 s (16×16×16 k-mesh) on 16 vCPUs (AMD EPYC).", "r²SCAN single point (6 atoms, 1,024 k-points, spin-polarised): 32 s on 16 vCPUs (AMD EPYC).", "Together these used 33 vCPU-minutes."]}}